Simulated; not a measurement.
{"material": "PtSn₄ on GaAs(110)", "family": "metallic compounds on III–V and II–VI semiconductors", "design": {"semiconductor": "GaAs", "face": "(110)", "contact": "PtSn4"}, "name": "PtSn₄ on GaAs(110)", "semiconductor": "GaAs", "semiconductor_face": "(110)", "contact": "PtSn4", "contact_structure": "relaxed from COD 1522862", "contact_space_group": "Ccce", "spin": "none, so any magnetic order is left out", "terminating_element": null, "segregated_element": null, "method": "Periodic cells of alternating semiconductor and contact, each with two interfaces and its own orientation of the contact, which takes the strain. The learned potential PET-MAD chose each cell's endings and arrangement. Our DFT code then relaxed all but the semiconductor's middle in r²SCAN (with that build's own PAW datasets, at 570 eV). That build's own runs of the bulk crystals set its energies and levels against tables of the crystals' lattices, energies of formation and HSE06 band edges. Those tables and the comparison with measurements were made beforehand, with older builds of our DFT code. The potential searched the cell twice, on slabs with 6 and with 12 Å of the contact, and the first structure was kept unless the second was over 0.02 J/m² lower by that potential. A barrier joins r²SCAN's Fermi level to the bulk's HSE06 band edges through the electrostatic potential in that middle, with spin–orbit coupling in the valence edge. It and the interface energy are means of the cell's two interfaces. The interface energy is against the bulk semiconductor and the strained contact, whose strain energy is the learned potential's, at the chemical potentials given, which are in the middle of any range that is left free, and against the pure element for any added atoms. That with no reservoir has each cell at the potentials that favour it least, of those that the two crystals allow. A relaxation has settled once its forces are under 0.12 eV/Å and the next step promises under 0.03 eV, or once they are under 0.35 eV/Å and two steps have gained under 0.03 eV.", "check_against_measurements": {"summary": "This method failed its comparison with measurements on such contacts. Against 47 published barriers of cleanly laid contacts on III–V crystals, nearly all pure metals and two on an antimony-covered face, it was 0.30 eV off (root mean square), and 0.19 eV too low on average. The difference between two contacts on one crystal was 0.22 eV off, which is worse than the 0.17 eV of predicting none, though the difference between two semiconductors under one metal did beat that. These compounds, the ordered alloys and interface energies are unchecked. So these values are this method's, and aren't known to be a real contact's.", "properties": {}}, "notes": ["arsenic's chemical potential is against its layers as r²SCAN relaxed them, which lie much further apart than in grey arsenic", "every interface is clean and at 0 K; the search lets the outer 3 to 4 Å of each crystal mix, which for a reactive metal can take up most or all of the contact, as that may be only 11 Å thick", "the search is short and can miss the lowest arrangement, and the barriers have no image lowering or band bending", "the k-mesh is shifted to leave out the zone's centre, so states at a band's very edge aren't sampled; a negative barrier means that the Fermi level lies in the band, and its size is rough", "VASP supplied the band edges' small steps from the k-mesh to the true extrema, and the spin–orbit shift"], "caution": "Some of these results are doubtful; see the notes after them.", "electron_barrier_eV": 0.88, "hole_barrier_eV": 0.34, "hse06_band_gap_eV": 1.23, "interface_energy_J_per_m2": 0.66, "interface_energy_with_no_reservoir_J_per_m2": 0.71, "values_are": "means over the cells", "cells_without_a_result": 0, "barrier_standard_error_eV": 0.14, "barrier_standard_error_is": "from the 0.14 eV by which such a contact's cells usually scatter", "chemical_potentials_against_the_elements_eV": {"Ga": -0.45, "As": -0.45, "Pt": -0.8, "Sn": -0.2}, "cells": [{"contact_face": "(001)", "contact_strains_percent": [5.8, -3.8], "area_angstrom2": 113.7, "formula": "As71Ga70Pt12Sn49", "electron_barrier_eV": 0.88, "hole_barrier_eV": 0.34, "interface_energy_J_per_m2": 0.66, "k_mesh": [4, 2, 1], "largest_force_eV_per_angstrom": 0.069, "relaxation_settled": true, "thickest_mixed_layer_angstrom": 2.0, "contact_atoms": 61, "contact_atoms_over_3.6_angstrom_from_the_semiconductors": 43, "structure_from_the_learned_potential": {"lattice_angstrom": [[4.01, 5.671, 0.0], [-12.029, 11.341, 0.0], [1.153, -5.649, 42.359]], "species": ["Sn", "Sn", "Sn", "Sn", "Sn", "Sn", "Sn", "Sn", "Sn", "Sn", "Sn", "Sn", "Pt", "Pt", "Pt", "Sn", "Sn", "Sn", "Ga", "Sn", "Sn", "Sn", "Sn", "As", "Ga", "As", "As", "As", "Ga", "As", "Ga", "Ga", "Ga", "As", "Ga", "As", "Ga", "Ga", "As", "Ga", "As", "As", "As", "As", "As", "As", "As", "Ga", "Ga", "Ga", "Ga", "Ga", "Ga", "Ga", "Ga", "Ga", "Ga", "As", "As", "As", "As", "As", "Ga", "As", "Ga", "As", "Ga", "As", "Ga", "As", "Ga", "As", "Ga", "As", "Ga", "As", "Ga", "As", "Ga", "As", "Ga", "As", "Ga", "As", "Ga", "As", "Ga", "As", "Ga", "As", "Ga", "As", "Ga", "As", "Ga", "As", "Ga", "As", "Ga", "As", "Ga", "As", "Ga", "As", "Ga", "As", "Ga", "As", "Ga", "As", "Ga", "As", "Ga", "As", "Ga", "As", "Ga", "As", "Ga", "As", "Ga", "As", "Ga", "As", "Ga", "As", "Ga", "As", "Ga", "As", "Ga", "As", "As", "As", "As", "As", "As", "Ga", "Ga", "Ga", "Ga", "Ga", "Ga", "Ga", "Ga", "As", "Ga", "Ga", "As", "As", "As", "As", "As", "Ga", "Ga", "As", "As", "Ga", "As", "Ga", "As", "Ga", "Sn", "Sn", "As", "Sn", "Sn", "Sn", "Sn", "Pt", "Pt", "Pt", "Sn", "Sn", "Sn", "Sn", "Sn", "Sn", "Sn", "Sn", "Sn", "Sn", "Sn", "Sn", "Pt", "Pt", "Pt", "Sn", "Sn", "Sn", "Sn", "Sn", "Sn", "Sn", "Sn", "Sn", "Sn", "Sn", "Sn", "Pt", "Pt", "Pt"], "cartesian_positions_angstrom": [[-5.867, 8.631, -19.751], [-0.272, 3.63, -19.752], [-5.627, 15.031, -19.646], [-8.505, 14.346, -19.641], [-2.912, 9.248, -19.625], [0.91, 8.478, -19.515], [2.36, 5.988, -18.475], [-4.052, 11.847, -18.391], [-7.116, 11.472, -18.488], [-4.56, 5.897, -18.424], [-1.517, 6.398, -18.472], [-10.521, 12.138, -18.066], [1.567, 3.494, -17.853], [-7.755, 8.799, -17.775], [-1.009, 8.977, -17.74], [-6.092, 13.711, -16.462], [-5.554, 7.998, -16.483], [-0.426, 4.522, -16.444], [-8.804, 10.62, -16.335], [-8.784, 14.713, -15.908], [-2.927, 9.137, -15.898], [-3.149, 3.711, -15.879], [-8.06, 17.136, -14.387], [1.804, 7.374, -14.153], [-0.098, 5.835, -14.134], [-9.85, 13.004, -14.022], [-5.865, 12.486, -14.114], [-5.916, 6.912, -14.072], [-3.8, 11.054, -14.117], [-2.127, 7.238, -14.019], [-3.88, 5.534, -13.958], [-8.044, 11.298, -14.085], [-5.983, 14.094, -12.154], [-0.037, 4.352, -12.101], [-5.982, 8.441, -12.099], [-7.961, 15.653, -12.099], [-10.039, 14.312, -11.985], [-2.008, 2.869, -11.993], [-8.009, 9.859, -12.109], [-2.02, 8.477, -11.935], [-4.004, 9.879, -11.98], [-4.022, 4.228, -11.909], [-9.997, 12.794, -10.044], [-6.034, 12.756, -10.075], [2.036, 7.07, -10.034], [-6.03, 7.082, -10.038], [-2.004, 7.064, -9.958], [0.006, 5.673, -10.029], [-7.969, 17.025, -10.035], [-8.022, 11.313, -10.084], [-4.03, 11.343, -10.019], [-4.022, 5.675, -9.96], [-1.989, 2.827, -8.025], [-6.018, 14.168, -8.038], [-6.027, 8.506, -8.03], [-10.009, 14.178, -8.014], [-2.009, 8.516, -7.997], [-8.006, 15.599, -8.032], [0.014, 4.248, -8.025], [-8.029, 9.927, -8.044], [-4.021, 9.925, -8.016], [-4.004, 4.237, -7.989], [-8.019, 11.341, -6.015], [-6.015, 12.759, -6.015], [-4.01, 5.671, -6.015], [-2.005, 7.088, -6.015], [-4.01, 11.341, -6.015], [-6.015, 7.088, -6.015], [-0.0, 0.0, -6.015], [-10.024, 12.759, -6.015], [-0.0, 5.671, -6.015], [2.005, 7.088, -6.015], [-6.015, 14.176, -4.01], [-8.019, 9.924, -4.01], [-2.005, 8.506, -4.01], [-4.01, 4.253, -4.01], [-6.015, 8.506, -4.01], [-4.01, 9.924, -4.01], [2.005, 2.835, -4.01], [-8.019, 15.594, -4.01], [-2.005, 2.835, -4.01], [-0.0, 4.253, -4.01], [-8.019, 11.341, -2.005], [-6.015, 12.759, -2.005], [-4.01, 5.671, -2.005], [-2.005, 7.088, -2.005], [-4.01, 11.341, -2.005], [-6.015, 7.088, -2.005], [4.01, 5.671, -2.005], [-10.024, 12.759, -2.005], [-0.0, 5.671, -2.005], [2.005, 7.088, -2.005], [-6.015, 14.176, 0.0], [-8.019, 9.924, 0.0], [-2.005, 8.506, 0.0], [-4.01, 4.253, 0.0], [-6.015, 8.506, 0.0], [-4.01, 9.924, 0.0], [2.005, 2.835, 0.0], [-8.019, 15.594, 0.0], [-2.005, 2.835, 0.0], [-0.0, 4.253, 0.0], [-8.019, 11.341, 2.005], [-6.015, 12.759, 2.005], [-4.01, 5.671, 2.005], [-2.005, 7.088, 2.005], [-4.01, 11.341, 2.005], [-6.015, 7.088, 2.005], [-0.0, 0.0, 2.005], [-10.024, 12.759, 2.005], [-0.0, 5.671, 2.005], [2.005, 7.088, 2.005], [-6.015, 14.176, 4.01], [-8.019, 9.924, 4.01], [-2.005, 8.506, 4.01], [-4.01, 4.253, 4.01], [-6.015, 8.506, 4.01], [-4.01, 9.924, 4.01], [2.005, 2.835, 4.01], [-8.019, 15.594, 4.01], [-2.005, 2.835, 4.01], [-0.0, 4.253, 4.01], [-8.019, 11.341, 6.015], [-6.015, 12.759, 6.015], [-4.01, 5.671, 6.015], [-2.005, 7.088, 6.015], [-4.01, 11.341, 6.015], [-6.015, 7.088, 6.015], [-0.0, 0.0, 6.015], [-10.024, 12.759, 6.015], [-0.0, 5.671, 6.015], [2.005, 7.088, 6.015], [-8.032, 15.574, 7.991], [0.001, 4.262, 8.014], [-8.008, 9.887, 8.019], [-4.004, 9.939, 8.026], [-4.026, 4.28, 8.054], [-10.032, 14.176, 7.986], [-2.022, 2.865, 8.008], [-2.01, 8.515, 8.025], [-6.02, 14.166, 8.017], [-5.991, 8.474, 8.099], [-0.004, 5.772, 9.955], [-8.067, 16.966, 9.991], [-7.993, 11.28, 10.034], [-10.017, 12.676, 9.918], [-3.957, 11.388, 10.016], [-4.05, 5.652, 10.121], [2.012, 7.141, 10.02], [-2.031, 7.108, 10.042], [-6.021, 12.729, 10.001], [-5.992, 7.162, 10.225], [-0.021, 4.296, 11.907], [-10.209, 14.055, 11.896], [-2.106, 2.961, 11.99], [-8.109, 15.573, 12.029], [-4.013, 9.934, 11.976], [-6.087, 14.18, 11.953], [-8.051, 9.852, 12.065], [-2.112, 8.387, 12.163], [-4.078, 4.341, 12.24], [-5.964, 8.439, 12.512], [-11.418, 12.125, 13.506], [-3.316, 6.503, 13.947], [2.2, 7.346, 14.051], [-3.524, 11.354, 14.147], [0.631, 5.145, 14.342], [-8.247, 11.053, 14.443], [-6.058, 12.858, 14.254], [-5.698, 7.428, 14.859], [-1.412, 5.982, 15.758], [-10.414, 11.68, 15.828], [-0.934, 8.612, 16.005], [-7.844, 8.596, 15.982], [1.871, 3.008, 16.17], [-4.335, 9.427, 16.144], [-7.159, 14.799, 16.197], [-1.979, 3.423, 16.259], [-5.804, 6.091, 17.267], [-5.907, 11.698, 17.442], [-0.476, 0.718, 17.436], [0.622, 5.834, 17.556], [-3.044, 6.65, 17.76], [-8.726, 11.195, 17.881], [-9.378, 8.538, 18.259], [0.08, 3.26, 18.326], [-2.453, 9.279, 18.203], [-7.413, 15.613, 19.528], [-2.07, 4.385, 19.618], [-4.712, 9.937, 19.644], [-7.048, 7.852, 19.513], [-9.756, 13.586, 19.616], [-0.37, 7.956, 19.496], [-8.204, 10.892, 20.852], [1.066, 4.988, 20.591], [-1.681, 10.694, 20.499], [-6.041, 12.883, 20.618], [-0.86, 1.558, 20.498], [-3.565, 7.082, 20.851], [-10.664, 11.81, 21.583], [-1.154, 6.127, 21.65], [-3.81, 11.863, 21.767]]}, "structure_relaxed_in_r2scan": {"lattice_angstrom": [[4.01, 5.671, 0.0], [-12.029, 11.341, 0.0], [1.172, -5.663, 42.426]], "species": ["Sn", "Sn", "Sn", "Sn", "Sn", "Sn", "Sn", "Sn", "Sn", "Sn", "Sn", "Sn", "Pt", "Pt", "Pt", "Sn", "Sn", "Sn", "Ga", "Sn", "Sn", "Sn", "Sn", "As", "Ga", "As", "As", "As", "Ga", "As", "Ga", "Ga", "Ga", "As", "Ga", "As", "Ga", "Ga", "As", "Ga", "As", "As", "As", "As", "As", "As", "As", "Ga", "Ga", "Ga", "Ga", "Ga", "Ga", "Ga", "Ga", "Ga", "Ga", "As", "As", "As", "As", "As", "Ga", "As", "Ga", "As", "Ga", "As", "Ga", "As", "Ga", "As", "Ga", "As", "Ga", "As", "Ga", "As", "Ga", "As", "Ga", "As", "Ga", "As", "Ga", "As", "Ga", "As", "Ga", "As", "Ga", "As", "Ga", "As", "Ga", "As", "Ga", "As", "Ga", "As", "Ga", "As", "Ga", "As", "Ga", "As", "Ga", "As", "Ga", "As", "Ga", "As", "Ga", "As", "Ga", "As", "Ga", "As", "Ga", "As", "Ga", "As", "Ga", "As", "Ga", "As", "Ga", "As", "Ga", "As", "Ga", "As", "As", "As", "As", "As", "As", "Ga", "Ga", "Ga", "Ga", "Ga", "Ga", "Ga", "Ga", "As", "Ga", "Ga", "As", "As", "As", "As", "As", "Ga", "Ga", "As", "As", "Ga", "As", "Ga", "As", "Ga", "Sn", "Sn", "As", "Sn", "Sn", "Sn", "Sn", "Pt", "Pt", "Pt", "Sn", "Sn", "Sn", "Sn", "Sn", "Sn", "Sn", "Sn", "Sn", "Sn", "Sn", "Sn", "Pt", "Pt", "Pt", "Sn", "Sn", "Sn", "Sn", "Sn", "Sn", "Sn", "Sn", "Sn", "Sn", "Sn", "Sn", "Pt", "Pt", "Pt"], "cartesian_positions_angstrom": [[-5.864, 8.631, -19.769], [-0.288, 3.679, -19.774], [-5.652, 15.04, -19.637], [-8.519, 14.343, -19.678], [-2.896, 9.229, -19.669], [0.908, 8.498, -19.537], [2.404, 6.003, -18.486], [-4.017, 11.83, -18.443], [-7.088, 11.468, -18.496], [-4.568, 5.918, -18.428], [-1.503, 6.36, -18.483], [-10.489, 12.125, -18.116], [1.562, 3.515, -17.884], [-7.756, 8.789, -17.817], [-1.018, 8.965, -17.764], [-6.105, 13.686, -16.432], [-5.574, 8.011, -16.446], [-0.432, 4.494, -16.422], [-8.803, 10.586, -16.341], [-8.805, 14.693, -15.9], [-2.91, 9.099, -15.855], [-3.164, 3.687, -15.861], [-8.085, 17.143, -14.389], [1.779, 7.376, -14.141], [-0.101, 5.801, -14.128], [-9.852, 12.979, -14.013], [-5.87, 12.476, -14.082], [-5.924, 6.918, -14.042], [-3.8, 11.048, -14.108], [-2.119, 7.229, -13.993], [-3.89, 5.516, -13.963], [-8.042, 11.273, -14.09], [-5.981, 14.103, -12.145], [-0.043, 4.352, -12.08], [-5.977, 8.45, -12.08], [-7.964, 15.663, -12.084], [-10.04, 14.318, -11.986], [-2.02, 2.873, -11.985], [-8.004, 9.862, -12.086], [-2.016, 8.483, -11.92], [-3.999, 9.891, -11.964], [-4.028, 4.241, -11.888], [-9.996, 12.799, -10.046], [-6.036, 12.763, -10.07], [2.029, 7.074, -10.028], [-6.028, 7.09, -10.025], [-2.004, 7.071, -9.948], [0.002, 5.676, -10.021], [-7.975, 17.032, -10.034], [-8.023, 11.315, -10.08], [-4.028, 11.353, -10.014], [-4.021, 5.685, -9.95], [-1.991, 2.826, -8.023], [-6.02, 14.169, -8.037], [-6.028, 8.51, -8.024], [-10.009, 14.178, -8.015], [-2.01, 8.518, -7.993], [-8.006, 15.605, -8.03], [0.014, 4.25, -8.022], [-8.03, 9.934, -8.038], [-4.021, 9.932, -8.013], [-4.004, 4.241, -7.985], [-8.019, 11.341, -6.015], [-6.015, 12.759, -6.015], [-4.01, 5.671, -6.015], [-2.005, 7.088, -6.015], [-4.01, 11.341, -6.015], [-6.015, 7.088, -6.015], [0.0, 0.0, -6.015], [-10.024, 12.759, -6.015], [0.0, 5.671, -6.015], [2.005, 7.088, -6.015], [-6.015, 14.176, -4.01], [-8.019, 9.924, -4.01], [-2.005, 8.506, -4.01], [-4.01, 4.253, -4.01], [-6.015, 8.506, -4.01], [-4.01, 9.924, -4.01], [2.005, 2.835, -4.01], [-8.019, 15.594, -4.01], [-2.005, 2.835, -4.01], [0.0, 4.253, -4.01], [-8.019, 11.341, -2.005], [-6.015, 12.759, -2.005], [-4.01, 5.671, -2.005], [-2.005, 7.088, -2.005], [-4.01, 11.341, -2.005], [-6.015, 7.088, -2.005], [4.01, 5.671, -2.005], [-10.024, 12.759, -2.005], [0.0, 5.671, -2.005], [2.005, 7.088, -2.005], [-6.015, 14.176, 0.0], [-8.019, 9.924, 0.0], [-2.005, 8.506, 0.0], [-4.01, 4.253, 0.0], [-6.015, 8.506, 0.0], [-4.01, 9.924, 0.0], [2.005, 2.835, 0.0], [-8.019, 15.594, 0.0], [-2.005, 2.835, 0.0], [0.0, 4.253, 0.0], [-8.019, 11.341, 2.005], [-6.015, 12.759, 2.005], [-4.01, 5.671, 2.005], [-2.005, 7.088, 2.005], [-4.01, 11.341, 2.005], [-6.015, 7.088, 2.005], [0.0, 0.0, 2.005], [-10.024, 12.759, 2.005], [0.0, 5.671, 2.005], [2.005, 7.088, 2.005], [-6.015, 14.176, 4.01], [-8.019, 9.924, 4.01], [-2.005, 8.506, 4.01], [-4.01, 4.253, 4.01], [-6.015, 8.506, 4.01], [-4.01, 9.924, 4.01], [2.005, 2.835, 4.01], [-8.019, 15.594, 4.01], [-2.005, 2.835, 4.01], [0.0, 4.253, 4.01], [-8.019, 11.341, 6.015], [-6.015, 12.759, 6.015], [-4.01, 5.671, 6.015], [-2.005, 7.088, 6.015], [-4.01, 11.341, 6.015], [-6.015, 7.088, 6.015], [0.0, 0.0, 6.015], [-10.024, 12.759, 6.015], [0.0, 5.671, 6.015], [2.005, 7.088, 6.015], [-8.031, 15.581, 7.992], [-0.0, 4.269, 8.011], [-8.01, 9.892, 8.012], [-4.012, 9.943, 8.024], [-4.028, 4.275, 8.046], [-10.036, 14.183, 7.984], [-2.019, 2.864, 8.005], [-2.019, 8.52, 8.012], [-6.021, 14.171, 8.006], [-5.999, 8.477, 8.087], [-0.004, 5.783, 9.943], [-8.065, 16.979, 9.986], [-8.006, 11.294, 10.016], [-10.02, 12.69, 9.908], [-3.963, 11.396, 10.005], [-4.061, 5.649, 10.102], [2.014, 7.156, 10.018], [-2.043, 7.106, 10.006], [-6.028, 12.734, 9.982], [-5.999, 7.163, 10.197], [-0.014, 4.312, 11.883], [-10.206, 14.059, 11.916], [-2.1, 2.982, 11.988], [-8.108, 15.588, 12.031], [-4.034, 9.92, 11.96], [-6.094, 14.198, 11.917], [-8.052, 9.841, 12.015], [-2.118, 8.366, 12.146], [-4.091, 4.345, 12.232], [-5.983, 8.406, 12.492], [-11.395, 12.123, 13.51], [-3.3, 6.512, 13.946], [2.21, 7.347, 14.038], [-3.601, 11.359, 14.13], [0.676, 5.143, 14.324], [-8.291, 11.061, 14.374], [-6.12, 12.874, 14.207], [-5.716, 7.398, 14.829], [-1.385, 5.994, 15.742], [-10.409, 11.673, 15.86], [-0.861, 8.61, 16.147], [-7.833, 8.622, 15.95], [1.878, 3.008, 16.175], [-4.341, 9.386, 16.132], [-7.152, 14.783, 16.199], [-1.905, 3.421, 16.242], [-5.819, 5.995, 17.21], [-5.887, 11.646, 17.435], [-0.443, 0.672, 17.485], [0.663, 5.82, 17.543], [-3.075, 6.606, 17.73], [-8.696, 11.127, 17.87], [-9.356, 8.489, 18.246], [0.067, 3.257, 18.338], [-2.52, 9.23, 18.254], [-7.403, 15.621, 19.567], [-2.109, 4.444, 19.626], [-4.759, 9.961, 19.717], [-7.035, 7.782, 19.532], [-9.725, 13.564, 19.623], [-0.376, 7.918, 19.562], [-8.142, 10.938, 20.912], [1.098, 4.983, 20.572], [-1.687, 10.677, 20.528], [-6.026, 12.943, 20.642], [-0.843, 1.589, 20.495], [-3.577, 7.125, 20.856], [-10.662, 11.837, 21.605], [-1.132, 6.1, 21.668], [-3.814, 11.844, 21.803]]}}], "notes_on_the_results": {"notes": ["in its cell the two crystals have mixed, so the interface isn't abrupt: the barrier there is that of the mixed layer found, and not of the contact's own crystal and face, and the interface energy includes the heat of that reaction, as far as this thin cell and short search let it go", "the calculated gap is 0.2 to 0.4 eV narrower than the measured one"]}, "run_times": ["structure search with the learned potential PET-MAD (207 atoms): 1,401 s on 16 vCPUs (AMD EPYC).", "structure search with the learned potential PET-MAD (202 atoms): 1,060 s on 16 vCPUs (Intel Xeon).", "r²SCAN relaxation of a contact's cell in our DFT code (202 atoms): 188 s on 60 vCPUs (AMD EPYC).", "r²SCAN single point of a contact's cell in our DFT code (202 atoms): 542 s on 60 vCPUs (Intel Xeon).", "r²SCAN single point of the bulk semiconductor in our DFT code (2 atoms): 3 s on 16 vCPUs (AMD EPYC).", "r²SCAN single points of the bulk references in our DFT code, 4 runs (1 to 4 atoms): 4 to 7 s each on 16 vCPUs (AMD EPYC).", "r²SCAN single points of the bulk references in our DFT code, 2 runs (2 to 10 atoms): 32 to 40 s each on 8 vCPUs (Intel Xeon)."]}